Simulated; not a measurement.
{"title": "A matched pair for the selective deposition of Mo: MoCl₅, with AcOH as the inhibitor, on Mo(110) and on hydroxylated Si₃N₄", "precursor": "MoCl₅ [molybdenum pentachloride]", "inhibitor": "AcOH [acetic acid]", "co-reactant": "H₂ [hydrogen]", "series": ["Selective deposition: MoCl₅ [molybdenum pentachloride], after each inhibitor, on two surfaces. The first is bare Mo(110), and the second is β-Si₃N₄(0001) with 6.0 OH and 6.0 NH per nm²", "Selective deposition: MoCl₅ [molybdenum pentachloride], after AcOH [acetic acid], on two surfaces. The first is bare Mo(110), and the second is each member in turn"], "method": "Plane-wave PAW DFT, on periodic slabs. Learned potentials quenched any glass and proposed the poses and paths, and r²SCAN+rVV10 refined the lowest, so it gives the structures, bond lengths and charges. The other functionals' energies are single points on those structures, with hybrids only where the slab has a gap. A lower pose or path may exist, and only a few sorts of first reaction were searched. On a layer those were up to three sorts at what is left of the surface, and one attack on the inhibitor.", "known_errors": "Such calculations failed our test of whether they predict a measured selectivity. A kinetic rule, which we fixed beforehand, turned their energies into a call of growth on one surface, on the other, or with no selectivity. It was right for 22 of 50 published cases (44%), where always saying “no selectivity” is right for 25. Of the 25 selective cases it got 6 and had 3 backwards, and it called 9 of the other 25 selective. Where all the functionals agreed it was right for 19 of 38. On 24 further cases it got 11, as does that same guess. This tests the slabs, the energies and that rule together, and says nothing of any one energy's accuracy. The simpler comparisons of rates that are given here weren't tested themselves, and neither they nor the methods' agreement should be read as a forecast of whether or where a film grows. Each surface is one small, ideal patch, which is taken to stay as it is. A rate is that of the most reactive site that was found, however scarce, so a face with few such sites can seem as reactive as one with many. Steps, grain boundaries, dirt, later reactions, the precursor's decomposition in the gas and the growth of nuclei are left out, so a ratio of first steps' rates isn't a film's selectivity. This method's transition states missed our check against measurements: r²SCAN+rVV10 put 18 of 19, mostly of small molecules on silicon and metals, lower against the gas than experiments do, and was off by 0.38 eV on average (76% of their mean size, or 3.7 decades in a rate at 250 °C), and rev-vdW-DF2 by 0.30 eV (59%). A second check judged r²SCAN+rVV10's mean errors by pass marks that we fixed beforehand. Its measurements are mostly of small molecules, and its desorptions mostly of weakly bound ones, near 200 K. The 55 free-energy barriers to desorption from metals were 22% off, mostly too high, which passes, but is no better than guessing one value for all (rev-vdW-DF2 was 30% off, mostly too low, and misses). Without Au and Ag r²SCAN+rVV10's error is 32%, which would miss. The 31 on bare oxides and graphite were 18% off, which passes (rev-vdW-DF2 was 29% off, and misses). The 20 prefactors of desorption were 1.5 decades off, mostly too high, which only just passes, but is no better than guessing one value for all. The 16 free-energy barriers to a first reaction on metals were 26% off, mostly too low, which misses (rev-vdW-DF2 was 26% off, mostly too low, and misses). The 14 free-energy barriers to a layer's decomposition on metals were 51% off, mostly too high, which misses, and is no better than guessing one value for all (rev-vdW-DF2 was 50% off, and misses). The worst was four times too high, in a perfect layer that left its fragments no free site, and 3 more layers gave no value. The 10 chances that a precursor reacts at a collision were 4.2 decades off, too high in 8, which misses, and is no better than guessing one value for all (rev-vdW-DF2 was 4.0 decades off, too high in 8, and misses). About half of those references are our estimates from the dose that saturates a face, whereas the calculation is for its best site. The 12 chances that H₂ or CH₄ reacts at a collision with a metal were 1.6 decades off, too high in 12, which passes (rev-vdW-DF2 was 1.0 decades off, too high in 10, and passes). The 43 full layers' densities were 27% off, which misses. On metals the outcome was right for 42 of 43 molecules that react on heating, and 18 of 27 that leave whole, which misses. Another 5 of its slowest cases hadn't ended. No rate was checked for a precursor of Mo, Ru or Hf, on a native oxide, or for any precursor on a layer. The hydroxylated Si₃N₄ slab isn't in its lowest form. The values here count from the slab as it was prepared, unless they say otherwise.", "definitions": "Energies are electronic ones, in eV, with no zero-point term. A binding energy, a top and a reaction energy count from the surface and the molecule apart, and are negative where they lie lower. A reaction's top is its highest saddle, or what stands in for one, and its products may lie higher still. Its barrier is that top above the whole molecule's bound state, as it's given. No barrier was searched between that state and the gas or a path's start, so the desorption barrier is taken as the binding's size. A reaction's values are those of the site where its path was followed, and its product may lie lower at another. A table of the fastest reaction's rates takes each method's own fastest at each temperature. But on a layer each reaction's way in from the gas was followed too, and gives the top where it's the harder step. A layer's loss counts from the intact layer, with any co-reactant apart. It's that of one of the better-held molecules, so a weaker one may go sooner, and the last ones later. A method that has no value for it is given r²SCAN+rVV10's in the fates. Those and the uptakes are a freshly dosed layer's, before any co-reactant. A star marks what is bound to the surface, and ·H a molecule or ligand that has taken up a hydrogen.", "rates": {"about": "Rates are by transition-state theory, from each named method's energies on r²SCAN+rVV10's structures, with a value for each temperature. The spread is the range of the methods' logarithms. rev-vdW-DF2 and optB88-vdW are close kin, so their agreement shows little. Gases are ideal, with their translation, rigid rotation, symmetry number and spin. Calculated vibrations are r²SCAN+rVV10's harmonic ones, of the whole molecule and of the surface's light atoms that it engages. A small imaginary one counts as real, and any under 50 cm⁻¹ is raised to that. Vibrations from the clean face are r²SCAN+rVV10's harmonic ones for the same sort of state without the inhibitor, so they leave out any entropy that crowding takes. Estimated vibrations come from a rule of ours, which turns a gas's rigid motions into soft vibrations and is fitted to calculated ones, so their prefactors are only typical ones. On 919 calculated states, most of them outside that fit, it misses the free energy's thermal part by 12% on average (about 13-fold in a rate at 280 °C), and by far more with bulky ligands, so it's shifted to match a like calculated state where there is one. Every site is taken to cover 0.2 nm², to match the calculated one, to ignore its neighbours and to trap each molecule that strikes it while it's empty. Desorption follows from that by detailed balance. “At once” marks a constant over kT/h, about 10¹³ s⁻¹, where this theory fails and no spread is given. A reaction's rate is how fast an unreacted site is converted for good, if that were its only reaction. A product can fall back until its by-product leaves, or until a further step uses it up, which is assumed to take a second. Only the time that a site spends unreacted is counted, so a rate can exceed that step's. A reaction with no barrier, whose product lies below the bound molecule, is taken straight from the gas, with no wait as that molecule, so its rate is an upper limit. A layer's group that leaves as a molecule counts as lost only once it's in the gas. An H atom that splits off an arriving molecule on a metal is assumed not to return. The rate includes the wait for a molecule, so it can't exceed the collisions, and methods that all reach that limit may still differ on the barrier. Tunnelling, other conformers and a weakly bound molecule's free gliding are left out, so the spread isn't the whole error. These are single steps on an ideal face, and not rates of growth.", "celsius": [250, 400, 550], "pressures_Pa": {"precursor": 10, "inhibitor": 100, "co-reactant": 100}}, "surfaces": {"Mo(110)": {"is": "bare Mo(110)", "work_function_eV": {"r²SCAN+rVV10": 4.74}}, "hydroxylated Si₃N₄": {"is": "β-Si₃N₄(0001) with 6.0 OH and 6.0 NH per nm²", "note": "The crystal's own narrow channels run straight through the slab, to its held back. Its lowest empty level lies at its back.", "slab's_band_edges_from_the_vacuum_eV": {"r²SCAN+rVV10": {"highest_filled": -6.61, "lowest_empty": -1.92}, "HSE06-D3(BJ)": {"highest_filled": -7.25, "lowest_empty": -2.17}}}}, "precursor_on_the_clean_surfaces": {"Mo(110)": {"cell": "1.12 nm², 64 atoms before the gas, 3×3 k-points and 510 eV", "doubts": ["Some of these results are doubtful; see the notes after them."], "whole_molecule": {"held_by": "4 bonds between its Mo and the face's Mo and 8 bonds between its Cl and the face's Mo", "shortest_distances_Å": {"its Mo to the face's Mo": 2.58, "its Cl to the face's Mo": 2.41}, "its_most_stretched_bond": "Mo–Cl, by 16%", "bader_charge_of_the_bound_molecule_e": -1.8, "binding_energy_eV": {"r²SCAN+rVV10": -6.78, "rev-vdW-DF2": -6.31, "optB88-vdW": -6.23, "spread": "0.55 eV (8%)"}, "vibrations": "calculated", "desorption": {"log10_prefactor_per_second_at_400_C": 17.4, "log10_rate_constant_per_second": {"r²SCAN+rVV10": [-46.6, -32.3, -23.3], "rev-vdW-DF2": [-42.0, -28.8, -20.4], "optB88-vdW": [-41.3, -28.2, -19.9], "spread": [5.3, 4.1, 3.4]}}}, "fastest_reaction_by_r²SCAN+rVV10_at_400_C": {"equation": "MoCl₅ → MoCl₄* + Cl*", "doubts": ["Some of these results are doubtful; see the notes after them."], "sort": "scission of its Mo–Cl bond", "bader_charge_of_the_gas's_atoms_at_its_end_e": -2.19, "reaction_energy_eV": {"r²SCAN+rVV10": -7.56, "rev-vdW-DF2": -6.98, "optB88-vdW": -6.85, "spread": "0.71 eV (9%)"}, "vibrations": "calculated", "notes_on_the_results": {"doubts": ["No barrier was found on the path to its product, so its rate is an upper limit."]}}, "log10_rate_of_the_fastest_reaction_per_site_per_second": {"r²SCAN+rVV10": [4.1, 4.1, 4.0], "rev-vdW-DF2": [4.1, 4.1, 4.0], "optB88-vdW": [4.1, 4.1, 4.0], "spread": [0.0, 0.0, 0.0]}, "notes_on_the_results": {"doubts": ["The search for poses also met a reacted state (MoCl₅ → MoCl₃* + Cl* + Cl*) at about -7.7 eV in r²SCAN+rVV10, below the bound molecule and every product on the surface that is given. No path to it is given, so the molecule may be held more firmly than these values and rates suggest."]}}, "hydroxylated Si₃N₄": {"cell": "1.50 nm², 150 atoms before the gas, 1×1 k-points and 540 eV", "doubts": ["Some of these results are doubtful; see the notes after them."], "whole_molecule": {"held_by": "1 bond between its Mo and the face's O and 5 hydrogen bonds between its Cl and the face's H", "shortest_distances_Å": {"its Mo to the face's O": 1.87, "its Cl to the face's H": 2.06}, "its_most_stretched_bond": "Mo–Cl, by 9%", "bader_charge_of_the_bound_molecule_e": -0.36, "binding_energy_eV": {"r²SCAN+rVV10": -1.74, "rev-vdW-DF2": -1.49, "optB88-vdW": -1.75, "HSE06-D3(BJ)": -1.89, "spread": "0.40 eV (23%)"}, "vibrations": "calculated", "desorption": {"log10_prefactor_per_second_at_400_C": 18.0, "log10_rate_constant_per_second": {"r²SCAN+rVV10": [2.3, 5.9, 8.1], "rev-vdW-DF2": [4.8, 7.8, 9.6], "optB88-vdW": [2.3, 5.8, 8.0], "HSE06-D3(BJ)": [1.0, 4.8, 7.2], "spread": [3.8, 3.0, 2.4]}}}, "fastest_reaction_by_r²SCAN+rVV10_at_400_C": {"equation": "O–H* + MoCl₅ → O–MoCl₄* + HCl", "doubts": ["Its top is the highest structure on the lowest way through all that DFT's search calculated, and may be no true saddle.", "Some of these results are doubtful; see the notes after them."], "sort": "exchange of its Cl with the face's O–H", "lengths_at_its_top_Å": {"O–H, parting": 3.96, "H–Cl, forming": 1.48, "Mo–O, forming": 1.82}, "barrier_eV": {"r²SCAN+rVV10": 1.44, "rev-vdW-DF2": 1.31, "optB88-vdW": 1.37, "HSE06-D3(BJ)": 1.41, "spread": "0.13 eV (9%)"}, "top_eV": {"r²SCAN+rVV10": -0.3, "rev-vdW-DF2": -0.18, "optB88-vdW": -0.38, "HSE06-D3(BJ)": -0.48, "spread": "0.30 eV (100%)"}, "reaction_energy_with_the_by_product_in_the_gas_eV": {"r²SCAN+rVV10": -0.41, "rev-vdW-DF2": -0.28, "optB88-vdW": -0.49, "HSE06-D3(BJ)": -0.63, "spread": "0.35 eV (85%)"}, "desorption_barrier_of_the_by_product_eV": {"r²SCAN+rVV10": 0.38, "rev-vdW-DF2": 0.35, "optB88-vdW": 0.4, "HSE06-D3(BJ)": 0.4, "spread": "0.05 eV (13%)"}, "vibrations": "calculated", "log10_prefactor_per_second_at_400_C": 13.7, "notes_on_the_results": {"doubts": ["An approximate top stands in for its transition state, so its rate is rough."]}}, "log10_rate_of_the_fastest_reaction_per_site_per_second": {"r²SCAN+rVV10": [1.8, 2.7, 2.1], "rev-vdW-DF2": [2.3, 1.8, 1.4], "optB88-vdW": [2.5, 3.2, 2.6], "HSE06-D3(BJ)": [2.1, 3.7, 3.1], "spread": [0.7, 1.9, 1.7]}, "notes_on_the_results": {"doubts": ["2 of the face's protons moved to, or well towards, another atom under the bound molecule. The binding includes that, and no barrier to it was searched for."]}}}, "inhibitor_on_the_clean_surfaces": {"Mo(110)": {"cell": "1.12 nm², 64 atoms before the gas, 3×3 k-points and 540 eV", "doubts": ["Some of these results are doubtful; see the notes after them."], "whole_molecule": {"held_by": "1 bond between its C and the face's Mo and 4 bonds between its O and the face's Mo", "shortest_distances_Å": {"its C to the face's Mo": 2.16, "its O to the face's Mo": 2.13}, "its_most_stretched_bond": "C–O, by 20%", "bader_charge_of_the_bound_molecule_e": -1.01, "binding_energy_eV": {"r²SCAN+rVV10": -1.94, "rev-vdW-DF2": -1.69, "optB88-vdW": -1.72, "spread": "0.25 eV (13%)"}, "vibrations": "calculated", "desorption": {"log10_prefactor_per_second_at_400_C": 18.4, "log10_rate_constant_per_second": {"r²SCAN+rVV10": [0.3, 4.4, 6.9], "rev-vdW-DF2": [2.8, 6.3, 8.5], "optB88-vdW": [2.5, 6.1, 8.3], "spread": [2.5, 1.9, 1.6]}}}, "fastest_reaction_by_r²SCAN+rVV10_at_400_C": {"equation": "AcOH → C₂H₃O* + O* + H*, in which further bonds part too", "sort": "scission of its O–H bond", "lengths_at_its_top_Å": {"O–H, parting": 1.26}, "bader_charge_of_the_gas's_atoms_at_its_end_e": -2.68, "barrier_eV": {"r²SCAN+rVV10": 0.53, "rev-vdW-DF2": 0.48, "optB88-vdW": 0.53, "spread": "0.05 eV (9%)"}, "top_eV": {"r²SCAN+rVV10": -1.41, "rev-vdW-DF2": -1.21, "optB88-vdW": -1.19, "spread": "0.22 eV (16%)"}, "reaction_energy_eV": {"r²SCAN+rVV10": -4.46, "rev-vdW-DF2": -4.04, "optB88-vdW": -4.04, "spread": "0.42 eV (9%)"}, "vibrations": "calculated", "log10_prefactor_per_second_at_400_C": 13.2, "notes_on_the_results": {"doubts": ["Bonds other than its own changed too, and the energies include that."]}}, "log10_rate_of_the_fastest_reaction_per_site_per_second": {"r²SCAN+rVV10": [5.5, 5.4, 5.4], "rev-vdW-DF2": [5.5, 5.4, 5.4], "optB88-vdW": [5.5, 5.4, 5.4], "spread": [0.0, 0.0, 0.0]}, "other_reactions": [{"equation": "AcOH → C₂H₃O₂* + H*, by C–H scission", "doubts": ["Some of these results are doubtful; see the notes after them."], "r²SCAN+rVV10": {"reaction_energy_eV": -2.2}, "notes_on_the_results": {"doubts": ["Its reaction energy is that of a lower form of the product, to which no way was calculated."]}}], "notes_on_the_results": {"doubts": ["The bound molecule has a bond far longer than in the gas (C–O, by 20%), so it's only loosely called whole."]}}, "hydroxylated Si₃N₄": {"cell": "1.50 nm², 150 atoms before the gas, 1×1 k-points and 540 eV", "whole_molecule": {"held_by": "2 hydrogen bonds between its O and the face's H and 1 hydrogen bond between its H and the face's O", "shortest_distances_Å": {"its O to the face's H": 1.7, "its H to the face's O": 1.84}, "bader_charge_of_the_bound_molecule_e": 0.01, "binding_energy_eV": {"r²SCAN+rVV10": -0.83, "rev-vdW-DF2": -0.73, "optB88-vdW": -0.83, "HSE06-D3(BJ)": -0.78, "ωB97M-V": -0.81, "spread": "0.10 eV (12%)"}, "vibrations": "calculated", "desorption": {"log10_prefactor_per_second_at_400_C": 16.4, "log10_rate_constant_per_second": {"r²SCAN+rVV10": [9.7, 11.2, 12.1], "rev-vdW-DF2": [10.6, 12.0, 12.8], "optB88-vdW": [9.6, 11.2, 12.1], "HSE06-D3(BJ)": [10.1, 11.5, 12.4], "ωB97M-V": [9.8, 11.3, 12.2], "spread": [1.0, 0.8, 0.7]}}}, "fastest_reaction_by_r²SCAN+rVV10_at_400_C": {"equation": "OH* + AcOH → OAc* + H₂O", "sort": "condensation of its O–H with the face's O–H group", "lengths_at_its_top_Å": {"O–H, parting": 1.21, "Si–O, parting": 1.82, "H–O, forming": 1.2, "Si–O, forming": 2.04}, "barrier_eV": {"r²SCAN+rVV10": 1.82, "rev-vdW-DF2": 1.71, "optB88-vdW": 1.77, "HSE06-D3(BJ)": 1.85, "ωB97M-V": 1.97, "spread": "0.26 eV (14%)"}, "top_eV": {"r²SCAN+rVV10": 0.99, "rev-vdW-DF2": 0.98, "optB88-vdW": 0.94, "HSE06-D3(BJ)": 1.07, "ωB97M-V": 1.16, "spread": "0.22 eV (22%)"}, "reaction_energy_with_the_by_product_in_the_gas_eV": {"r²SCAN+rVV10": -0.06, "rev-vdW-DF2": 0.0, "optB88-vdW": -0.11, "HSE06-D3(BJ)": -0.05, "ωB97M-V": -0.15, "spread": "0.15 eV"}, "desorption_barrier_of_the_by_product_eV": {"r²SCAN+rVV10": 0.22, "rev-vdW-DF2": 0.15, "optB88-vdW": 0.18, "HSE06-D3(BJ)": 0.15, "ωB97M-V": 0.17, "spread": "0.07 eV (32%)"}, "vibrations": "calculated", "log10_prefactor_per_second_at_400_C": 11.5}, "log10_rate_of_the_fastest_reaction_per_site_per_second": {"r²SCAN+rVV10": [-9.1, -7.0, -5.7], "rev-vdW-DF2": [-9.0, -7.0, -5.6], "optB88-vdW": [-8.7, -6.7, -5.4], "HSE06-D3(BJ)": [-9.9, -7.6, -6.2], "ωB97M-V": [-10.7, -8.3, -6.7], "spread": [2.0, 1.6, 1.3]}, "other_reactions": [{"equation": "AcOH → OAc* + H*, by O–H scission, opening one of the face's Si–N bonds", "doubts": ["Some of these results are doubtful; see the notes after them."], "r²SCAN+rVV10": {"reaction_energy_eV": 0.67}, "notes_on_the_results": {"doubts": ["At 400 °C its product mostly falls back.", "Another proposed path, which might be lower, came to nothing in DFT.", "One of its bonds parts where no saddle was located, so its saddle is that of another stage."]}}]}}, "inhibitor_layers": {"Mo(110)": {"form": "a layer of C₂H₃O and O from AcOH, held by C–Mo and O–Mo bonds (AcOH → C₂H₃O* + O* + ½ H₂)", "doubts": ["Some of these results are doubtful; see the notes after them."], "molecules_in_the_cell": 6, "molecules_per_nm2": 3.9, "height_Å": 3.7, "bonds_to_the_face_of_its_largest_fragment": {"C–Mo": {"for_each_molecule": 2.8, "mean_Å": 2.27}, "O–Mo": {"for_each_molecule": 2.7, "mean_Å": 2.21}}, "share_of_the_face_hidden_from_above": 0.85, "widest_opening_from_above_Å": 1.7, "widest_opening_with_one_missing_Å": 2.7, "energy_of_adding_the_first_eV": {"r²SCAN+rVV10": -3.98, "rev-vdW-DF2": -3.7, "optB88-vdW": -3.73, "spread": "0.28 eV (7%)"}, "loss_by_heat": {"equation": "C₂H₃O* → CH₃* + CO*", "doubts": ["An acid's layer on a metal may also decompose by C–O or C–H scission, which wasn't searched, and so may go far sooner than this.", "Some of these results are doubtful; see the notes after them."], "vibrations": "calculated and estimated", "notes_on_the_results": {"doubts": ["By r²SCAN+rVV10 at 400 °C its product mostly falls back, so its rate of crossing is an upper limit on its decomposing by this path.", "In C₂H₃O* → CH₃* + CO* nothing was followed to the gas. Its products lie where the path ended, which may be far above their lowest places. So the molecule may decompose nearly as fast as it crosses that top."]}}, "loss_by_H₂": {"equation": "C₂H₃O* + H₂ → C₂H₄O + H*", "doubts": ["Some of these results are doubtful; see the notes after them."], "vibrations": "calculated", "notes_on_the_results": {"doubts": ["The layer is crowded, in that its weakest molecule gains 1.1 eV less than a lone one in r²SCAN+rVV10. Any one molecule's loss can relieve that, so a fast loss may only thin the layer."]}}, "notes_on_the_results": {"doubts": ["A lone molecule's first product reacted further as DFT relaxed it, and the layer is of what it became. In a crowded layer that might not happen."]}}, "hydroxylated Si₃N₄": {"no_layer": "No layer was built, since by r²SCAN+rVV10 the whole molecule leaves within a second even at 100 °C, and no reaction that was found would leave a lasting product within an hour at 1 kPa and up to 400 °C."}}, "precursor_on_a_full_layer": {"Mo(110)": {"note": "These take the layer as given, though r²SCAN+rVV10 doesn't show it to stay at 250 or 400 or 550 °C.", "cell": "1.54 nm², with 130 atoms in the slab and its layer, 2×2 k-points and a cutoff of 540 eV", "not_searched": ["No further reaction was searched, since in the learned potential the precursor reacts freely with the face itself."], "whole_molecule": {"held_by": "bonding of its Cl to the face's Mo and bonding of its Mo to an inhibitor's O", "shortest_distances_Å": {"its Mo to an inhibitor's O": 2.19, "its Cl to the face's Mo": 2.52}, "height_of_its_Mo_above_the_undisturbed_layer's_highest_heavy_atom_Å": 0.3, "bader_charge_of_the_bound_molecule_e": -0.99, "binding_energy_eV": {"r²SCAN+rVV10": -2.48, "rev-vdW-DF2": -1.78, "optB88-vdW": -2.01, "spread": "0.70 eV (28%)"}, "vibrations": "estimated", "desorption": {"log10_prefactor_per_second_at_400_C": 18.1, "log10_rate_constant_per_second": {"r²SCAN+rVV10": [-4.6, 0.5, 3.7], "rev-vdW-DF2": [2.2, 5.8, 8.0], "optB88-vdW": [0.0, 4.1, 6.6], "spread": [6.8, 5.3, 4.3]}}}, "fastest_reaction_by_r²SCAN+rVV10_at_400_C": {"equation": "MoCl₅ → its products* (Mo–Cl parted)", "doubts": ["Some of these results are doubtful; see the notes after them."], "sort": "the reaction of a pose as DFT relaxed it", "reaction_energy_eV": {"r²SCAN+rVV10": -2.92, "rev-vdW-DF2": -2.15, "optB88-vdW": -2.39, "spread": "0.77 eV (26%)"}, "vibrations": "estimated", "notes_on_the_results": {"doubts": ["No barrier was found on the path to its product, so its rate is an upper limit.", "That nothing hinders its way from the gas is the learned potential's finding alone."]}}, "log10_rate_of_the_fastest_reaction_per_site_per_second": {"r²SCAN+rVV10": [4.1, 4.1, 4.0], "rev-vdW-DF2": [4.1, 4.0, 1.4], "optB88-vdW": [4.1, 4.1, 2.6], "spread": [0.0, 0.1, 2.6]}}}, "precursor_on_a_layer_with_one_molecule_missing": {"Mo(110)": {"note": "These take the layer as given, though r²SCAN+rVV10 doesn't show it to stay at 250 or 400 or 550 °C.", "cell": "1.54 nm², with 123 atoms in the slab and its layer, 2×2 k-points and a cutoff of 540 eV", "not_searched": ["No further reaction was searched, since in the learned potential the precursor reacts freely with the face itself."], "whole_molecule": {"held_by": "bonding of its Mo to an inhibitor's O, bonding of its Cl to the face's Mo and bonding of its Mo to the face's Mo", "shortest_distances_Å": {"its Cl to the face's Mo": 2.54, "its Mo to an inhibitor's O": 2.09}, "height_of_its_Mo_above_the_undisturbed_layer's_highest_heavy_atom_Å": 0.0, "bader_charge_of_the_bound_molecule_e": -1.25, "binding_energy_eV": {"r²SCAN+rVV10": -4.06, "rev-vdW-DF2": -3.1, "optB88-vdW": -3.27, "spread": "0.96 eV (24%)"}, "vibrations": "estimated", "desorption": {"log10_prefactor_per_second_at_400_C": 18.1, "log10_rate_constant_per_second": {"r²SCAN+rVV10": [-19.8, -11.3, -6.0], "rev-vdW-DF2": [-10.5, -4.1, -0.1], "optB88-vdW": [-12.2, -5.4, -1.1], "spread": [9.3, 7.2, 5.9]}}}, "fastest_reaction_by_r²SCAN+rVV10_at_400_C": {"equation": "MoCl₅ → MoCl₄* + Cl*", "doubts": ["Some of these results are doubtful; see the notes after them."], "sort": "scission of its Mo–Cl bond", "reaction_energy_eV": {"r²SCAN+rVV10": -4.58, "rev-vdW-DF2": -4.15, "optB88-vdW": -4.13, "spread": "0.45 eV (10%)"}, "vibrations": "from the clean face and estimated", "notes_on_the_results": {"doubts": ["No barrier was found on the path to its product, so its rate is an upper limit.", "That nothing hinders its way from the gas is the learned potential's finding alone.", "The search moved inhibitors by up to 1.6 Å across the face, and the energies include that. No barrier to those moves was calculated, so the layer may block more than this shows."]}}, "log10_rate_of_the_fastest_reaction_per_site_per_second": {"r²SCAN+rVV10": [4.1, 4.1, 4.0], "rev-vdW-DF2": [4.1, 4.1, 4.0], "optB88-vdW": [4.1, 4.1, 4.0], "spread": [0.0, 0.0, 0.0]}, "other_reactions": [{"equation": "MoCl₅ → its products* (Mo–Cl parted)", "doubts": ["Some of these results are doubtful; see the notes after them."], "r²SCAN+rVV10": {"reaction_energy_eV": -3.68}, "notes_on_the_results": {"doubts": ["No barrier was found.", "At 400 °C its product mostly falls back.", "That nothing hinders its way from the gas is the learned potential's finding alone."]}}]}}, "run_times": {"about": "Measured hours of all the calculations that this pair draws on, most of which other records share. A card is a GPU.", "programs": ["dft", "dft", "PET-MAD-S 1.6.0", "simple-dftd3 1.7"], "r²SCAN+rVV10": {"core_hours": 1181.23}, "rev-vdW-DF2": {"core_hours": 126.84}, "optB88-vdW": {"core_hours": 112.3}, "HSE06-D3(BJ)": {"core_hours": 4.46, "card_hours": 0.07}, "ωB97M-V": {"core_hours": 0.25, "card_hours": 0.09}, "searches, and other runs": {"core_hours": 408.5, "card_hours": 0.22}}}